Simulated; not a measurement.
{"formula": "Y3ScO", "space_group": "Pm-3m", "property": "core-level shift in X-ray photoemission", "of": {"line": "O 1s", "reference": "IrO₂, in space group 136"}, "method": {"name": "r²SCAN without spin–orbit coupling, with a core electron lifted to the Fermi level on one atom in a supercell of 40 atoms, and the valence electrons relaxed (ΔSCF). Our own script subtracts the reference crystal's result", "program": "VASP 6.6.1", "known_error": "Our only tests on magnets were ten lines of Fe, Co, Ni, NiO, Co₃Sn₂S₂, CuBi₂O₄ and VN (to which r²SCAN gives moments), of which divalent Cu's lay 1.5 eV below the measured one, and the others from 0.7 below to 0.4 above, while in ionic oxides without moments most lines were about 1 eV too high."}, "notes": ["The spins were started in the crystal's antiferromagnetic order. The reference, IrO₂, is calculated with no moments allowed, so any shift includes what the moments themselves do.", "A positive shift is a higher binding energy than the reference's. The initial-state part is from the level's depth in the ground state, and the screening part is positive where the hole is screened less well than in the reference. Satellites, vibrations and surfaces are left out.", "The level's depth is from the crystal's own cell, and the screening part from two runs of the supercell with the same settings, with the hole and without. There the hole's atom is a species of its own, and the others may have softer PAW files.", "The reference was calculated at its measured structure.", "The remaining notes are on the crystal's structure and ground state.", "r²SCAN can give a metal moments that are too large, or that the real one lacks, and can choose the wrong order."], "caution": "Some of these results are doubtful; see the notes after them.", "structure": {"cell": {"a": 4.896}, "sites": [["Y", "3c", 0, 0.5, 0.5], ["Sc", "1a", 0, 0, 0], ["O", "1b", 0.5, 0.5, 0.5]], "relaxed_in": "r²SCAN", "starting_structure": "a calculated one from the Alexandria database"}, "values": {"binding_energy_shift_eV": null, "counted_from": "the Fermi level", "reference_counted_from": "the Fermi level"}, "ground_state": {"method": "r²SCAN", "program": "our DFT code", "energy_above_hull_meV_per_atom": 97, "magnetic_order": "antiferromagnetic"}, "notes_on_the_results": {"notes": ["Without any hole, VASP's electrons ended with other moments, and so not in the crystal's own state. These numbers are that other state's, and aren't counted as this crystal's values.", "These are the figures that aren't counted. O: 530.62 eV, which is 0.62 higher than in IrO₂: +0.15 from the level's depth in the ground state, and +0.47 from the screening of the hole.", "The remaining notes are on the crystal's structure and ground state.", "In its magnetic order, a distortion strains the crystal by up to 1.4%, which is averaged out in the structure that is given."]}, "run_times": {"this_property": ["VASP, r²SCAN ground state with its core levels, 2 runs: 61 s (6 atoms, 1,408 k-points) and 12 min (10 atoms, 384 k-points, spin-polarised) on 16 vCPUs (AMD EPYC).", "VASP, r²SCAN ΔSCF core-level binding energy from a ground state and a core-hole run, 2 runs: 15 min (48 atoms, 75 k-points) and 24 min (40 atoms, 32 k-points, spin-polarised) on 16 vCPUs (Intel Xeon).", "Together these used 14 vCPU-hours.", "Its runs, timed or not, include those on its reference."]}}